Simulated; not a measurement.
{"formula": "CsMgMn2Cl8", "space_group": "P-3", "property": "relaxed structure and formation energy", "method": {"name": "r²SCAN+U+rVV10 (U = 1.7 eV on Mn)", "program": "dft", "known_error": "On oxides and halides with a U in our tests, it missed measured formation enthalpies by 0.03 eV per atom and volumes by 2% on average. Its competing phases and elements may have used any of our builds. Put on one zero, their energies agreed within 0.13 meV per atom in nine of ten, but about one magnetic run in fifty ended in another state."}, "notes": ["A learned potential took the relaxation's first steps, and DFT finished it. No distortion of lower symmetry was looked for, except any that an order of spins or orbitals brings, so the crystal may be unstable against one.", "The hull is built from a list of measured and predicted phases of these elements, in the same method. Most of those were relaxed by a learned potential and then loosely by DFT, which in a few left the potential's cell as it was.", "The energies of the metals with a U, and of O₂, F₂ and Cl₂, each have a shift that is fitted to measured formation enthalpies.", "The states at the Fermi level are averaged over about 0.1 eV.", "A label such as Cl1 counts that element's sites, in the structure's order.", "The formation energy is relative to bcc Cs, hcp Mg, Mn's fitted energy and Cl₂'s fitted energy.", "Our list of phases has no other structure of this formula, so none was compared.", "r²SCAN+U+rVV10 can choose the wrong magnetic order, or give one to a crystal that really has none."], "caution": "Some of these results are doubtful; see the notes after them.", "values": {"formation_energy_eV_per_atom": -1.681, "energy_above_hull_meV_per_atom": 110, "band_gap_eV": 0.0, "states_at_fermi_level_per_eV_per_atom": 0.78, "unenhanced_sommerfeld_coefficient_mJ_per_K2_per_mol_of_atoms": 1.83, "density_g_per_cm3": 2.92, "volume_Å3_per_atom": 26.12, "magnetic_order": "ferromagnetic", "kind_of_order_is_decided_in_this_method": true, "net_moment_μB_per_formula_unit": 9.0, "dimensions_of_bonding": 3, "is_polar": false, "nearest_neighbours_Å": {"Mn–Cl": 2.26, "Mg–Cl": 2.5, "Cs–Cl": 3.61}, "neighbours": {"Cs": "12 Cl (6 at 3.61 and 6 at 3.70 Å) [CsCl₁₂ cuboctahedron]", "Mg": "6 Cl at 2.50 Å [MgCl₆ octahedron]", "Mn": "4 Cl (1 at 2.26 and 3 at 2.34 Å) [MnCl₄, with angles of 103 and 115°]", "Cl1": "1 Mn at 2.26 Å and 3 Cs at 3.70 Å", "Cl2": "1 Mn at 2.34 Å, 1 Mg at 2.50 Å and 1 Cs at 3.61 Å"}, "lowest_mixture_of_other_formulas": [{"formula": "MnCl2", "space_group": "R-3m", "share_of_atoms": 0.375, "formation_energy_eV_per_atom": -1.635, "structure_is_from": "the Materials Project"}, {"formula": "Cs2MnCl6", "space_group": "Fm-3m", "share_of_atoms": 0.375, "formation_energy_eV_per_atom": -1.705, "structure_is_from": "the Materials Project"}, {"formula": "MgCl2", "space_group": "R-3m", "share_of_atoms": 0.25, "formation_energy_eV_per_atom": -2.155, "structure_is_from": "the Materials Project"}], "energy_above_that_mixture_meV_per_atom": 110}, "structure": {"cell": {"a": 6.401, "c": 8.833}, "sites": [["Cs", "1a", 0, 0, 0], ["Mg", "1b", 0, 0, 0.5], ["Mn", "2d", "1/3", "2/3", 0.2786], ["Cl", "2d", "1/3", "2/3", 0.0224], ["Cl", "6g", -0.0204, 0.3078, 0.3366]], "relaxed_in": "r²SCAN+U+rVV10 (U = 1.7 eV on Mn)", "before_relaxation": {"source": "a calculated one from the Alexandria database", "space_group": "P-3", "cell": {"a": 6.575, "c": 9.552}, "sites": [["Cs", "1a", 0, 0, 0], ["Mg", "1b", 0, 0, 0.5], ["Mn", "2d", "1/3", "2/3", 0.2859], ["Cl", "2d", "1/3", "2/3", 0.0522], ["Cl", "6g", 0.0041, 0.3131, 0.3436]]}}, "notes_on_the_results": {"notes": ["Through its 6 Cl, Mg shares corners with 6 Mn. Through its 4 Cl, Mn shares corners with 3 Mg. That count leaves out Cs.", "The Mn ions lie on a symmetry axis and, by a rough count from the net moment, may have their d level partly filled. Uniform strains that split it led to no clearly lower state, but no run started from a Jahn–Teller distortion that alternates from ion to ion. So r²SCAN+U+rVV10 could have missed a gap that needs such a distortion, or an order of the orbitals or charges.", "Occupations of the d shells' natural orbitals, out of 1 for each spin, with U = 1.7 eV on Mn: Mn, majority 1.00 × 2, 0.99 × 2, 0.85 and minority 0.11, 0.09 × 2, 0.05 × 2.", "The electrons with a U may settle in several states, and this is the lowest that a search found in this cell.", "Its Fermi level lies less than 0.1 eV below a gap of about 4.2 eV, with 1 hole between them for every 12 atoms.", "The crystal comes out as a metal with its U, which suits insulators: a U favours moments, and an order of charges or orbitals that would open a gap can be missed."]}, "run_times": {"relaxation_and_ground_state": ["The learned potential PET-OMat, first guess at the structure, which DFT may not use (12 atoms): 9 s on 4 vCPUs (Intel Xeon).", "r²SCAN+U+rVV10 single point, 5 runs (12 atoms, spin-polarised): from 14 s (18 k-points, light settings) to 25 s (24 k-points) on 4 vCPUs (Intel Xeon), summing to 90 s.", "r²SCAN+U+rVV10 single point, 22 runs (spin-polarised): from 8 s (12 atoms, 48 k-points, light settings) to 5.1 min (24 atoms, 256 k-points) on 16 vCPUs (Intel Xeon), summing to 14 min.", "r²SCAN+U+rVV10 search for the lowest filling of the orbitals, 2 runs (12 atoms, 9 k-points, spin-polarised, light settings): 31 s to 2.8 min each on 4 vCPUs (Intel Xeon).", "r²SCAN+U+rVV10 relaxation, 2 runs (12 atoms, 150 k-points, spin-polarised): 12 s (2 steps) and 44 s (7 steps) on 16 vCPUs (Intel Xeon).", "r²SCAN+U+rVV10 single point with band energies, 2 runs (12 atoms, 8×8×8 k-mesh, spin-polarised): 22 s (bands at 22 k-points) and 34 s (bands at 116 k-points) on 16 vCPUs (Intel Xeon).", "Together these used 4.7 vCPU-hours."]}}